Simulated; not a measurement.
{"formula": "KNO3", "space_group": "Pnma", "property": "electric field gradients and quadrupole couplings", "method": {"name": "r²SCAN", "program": "dft", "known_error": "In our tests on 74 crystals, 83 quadrupole couplings of various elements lay typically 10% from the measured ones, and within 25% four times in five, though small ones can be far off."}, "notes": ["The gradients are for atoms at rest. Vzz is the tensor's principal value of largest size. A coupling is the size of eQVzz/h, for the isotope's tabulated quadrupole moment Q (Stone, IAEA, INDC(NDS)-0833, 2021). A site's number counts its element's sites in the structure's order.", "The remaining notes are on the crystal's structure and ground state.", "The gap in r²SCAN is typically 20 to 30% too narrow, by our tests."], "caution": "Some of these results are doubtful; see the notes after them.", "structure": {"cell": {"a": 7.464, "b": 5.573, "c": 6.733}, "sites": [["K", "4c", 0.0149, 0.25, 0.1887], ["N", "4c", 0.153, 0.25, 0.6308], ["O", "4c", 0.0548, 0.25, 0.7807], ["O", "8d", 0.2011, 0.0554, 0.5531]], "relaxed_in": "r²SCAN", "starting_structure": "a calculated one from the Materials Project"}, "values": {"sites": {"K": {"Vzz_1e21_V_per_m2": 1.4, "asymmetry": 0.99, "isotope": "39K", "quadrupole_coupling_size_MHz": 2.04, "highest_NQR_line_MHz": 1.18}, "N": {"Vzz_1e21_V_per_m2": -0.147, "asymmetry": 0.74, "Vzz_axis": "at 84° to its shortest bond (to O)", "isotope": "14N", "quadrupole_coupling_size_MHz": 0.073, "highest_NQR_line_MHz": 0.068}, "O1": {"Vzz_1e21_V_per_m2": 21.4, "asymmetry": 0.86, "isotope": "17O", "quadrupole_coupling_size_MHz": 13.2, "highest_NQR_line_MHz": 3.58}, "O2": {"Vzz_1e21_V_per_m2": 21.7, "asymmetry": 0.82, "isotope": "17O", "quadrupole_coupling_size_MHz": 13.4, "highest_NQR_line_MHz": 3.65}}}, "ground_state": {"method": "r²SCAN", "program": "dft", "energy_above_hull_meV_per_atom": 0, "magnetic_order": "none"}, "notes_on_the_results": {"notes": ["By Löwdin's projections, N's p orbital along the axis of Vzz holds 1.15 electrons, and the two across it 0.98 each on average. These counts move charge from anions to cations, so they compare only between sites with like neighbours, and to about 0.03 electron. In our tests an imbalance of under 0.2 electron followed the gradient poorly.", "Where the asymmetry is near 1, Vzz's sign and axis say little."]}, "run_times": {"this_property": ["r²SCAN single point with electric field gradients (20 atoms, 144 k-points): 17 s on 4 vCPUs (AMD EPYC).", "r²SCAN single point (20 atoms, 144 k-points): 26 s on 4 vCPUs (AMD EPYC).", "Together these used 2.9 vCPU-minutes."]}}